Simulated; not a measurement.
{"formula": "ZrFe2", "space_group": "Fd-3m", "property": "the elastic constants, and the bulk, shear and Young's moduli", "method": {"name": "small strains, starting from the crystal as relaxed in optB88-vdW", "program": "VASP 6.6.1", "run_in": "optB88-vdW", "as_run": ["VASP strained the relaxed crystal, in optB88-vdW."], "in_general": "The cell is strained slightly along each independent direction, its atoms are relaxed, and the elastic constants are read from the stresses, in the ground state's own method and magnetic order. The moduli are Hill's means for a dense polycrystal at 0 K. They say how a perfect crystal gives at first, and nothing of when it yields or breaks. Our DFT code, VASP or ABINIT gives the forces and stresses, and our own scripts fit the constants to them. Outside our DFT code they also relax the atoms, and they correct VASP's stress for its cutoff."}, "notes": ["VASP strained the relaxed crystal, in optB88-vdW."], "values": {"bulk_modulus_in_GPa": 159, "shear_modulus_in_GPa": 61, "Young's_modulus_in_GPa": 163}, "structure": {"origin_choice": 2, "cell": {"a": 7.003}, "sites": [["Zr", "8a", 0.125, 0.125, 0.125], ["Fe", "16d", 0.5, 0.5, 0.5]], "relaxed_in": "optB88-vdW", "starting_structure": "a measured one from the Crystallography Open Database"}, "notes_on_the_results": {"notes": ["Elastic constants in GPa (atoms relaxed under strains of about 2%): C₁₁ = 220, C₁₂ = 128, C₄₄ = 74.5.", "A polycrystal, by Hill's mean: bulk modulus 159 GPa, shear modulus 61.3 GPa, Young's modulus 163 GPa, Poisson's ratio 0.33."]}, "run_times": {"this_calculation": ["The learned potential PET-OMat, finite-difference Hessian to precondition DFT's relaxation, 3 runs (6 atoms): 1 to 9 s each on 4 vCPUs (Intel Xeon), summing to 17 s.", "VASP, optB88-vdW relaxation in a fixed cell for the elastic constants, 3 runs (6 atoms, 14×14×14 k-mesh, spin-polarised): from 4.5 min (1 step) to 28 min (3 steps) on 16 vCPUs, summing to 58 min.", "Together these used 15 vCPU-hours."]}}